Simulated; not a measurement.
{"material": "InP/Zn₀.₆₂₅Mg₀.₃₇₅Se on InP(110)", "family": "junctions between semiconductors of different families", "design": {"substrate": "InP", "face": "110", "first": "InP", "second": "Zn0.625Mg0.375Se"}, "junction": "InP/Zn₀.₆₂₅Mg₀.₃₇₅Se on InP(110)", "substrate": "InP", "face": "110", "method": "VASP. Each layer is strained to the substrate's lattice and relaxed in r²SCAN+rVV10. Its band edges are HSE06's, plus the shift that spin–orbit coupling gives the valence edge in r²SCAN. A superlattice of the two, relaxed in r²SCAN, lines them up. An alloy's conduction edge is the centre of its lowest unfolded valley. Its valence edge comes from the centre of its cell's three top levels, split again by the standard three-band formula, with its parents' calculated splitting under this strain and the cell's own strength of spin–orbit coupling.", "check_against_measurements": {"summary": "Against 14 measured junctions between families, the barrier for holes missed by 0.38 eV on average and by up to 0.75. Ten have germanium or its tin alloy as one side, six of them from one laboratory, and all ten steps came out too large in size. Only two join a III–V to a II–VI, and both came out about 0.2 eV too small. The other two, with silicon and copper chloride, came out 0.6 eV too small, and silicon-rich layers were left out of these rules after that was seen. Ten were measured on (001), where the offset depends on the interface's make-up, and all were calculated on (110). Barriers for electrons missed by 0.34 on average, their changes were no better than predicting none, and the gaps weren't scored.", "properties": {"barrier for holes": {"bar": "missed, with values 0.38 eV off on average against a bar of 0.34, though its error in a change is 0.17 where predicting no change has 0.49", "least_change_taken_as_resolved": "0.65 eV"}}, "failed": {"barrier for electrons": "an error in a change of 0.34 eV, against a bar of 0.17 and 0.33 for predicting no change"}}, "limits": "The atoms are at rest and the interfaces abrupt. Each layer is taken as coherent and uniform, whether or not it could be grown so. This method's gaps are mostly too small, by up to about 0.3 eV in cubic III–V compounds, 0.5 in cubic II–VI ones and 0.9 in ZnO, so it can close a narrow gap that is really open. Real interfaces between families mix and dope each other, which is left out. Against the centre of the top levels in cells of 256 atoms, in r²SCAN without spin–orbit coupling, an alloy's valence edge was mostly within 0.04 eV, but up to 0.12 too low in alloys of very unlike anions, whose highest, partly localised level lay up to 0.18 above it. The small cell also mixes the valleys, so the conduction edge can lie 0.3 eV above the cell's lowest level, and is then uncertain by about 0.1.", "definition": "A barrier is the step in energy that a carrier meets in passing from the first layer into the second, as the mean of the superlattice's two interfaces. For electrons it is the second layer's conduction edge less the first's, and for holes the first layer's valence edge less the second's.", "barriers_eV": {"HSE06": {"electrons": 0.316, "holes": 0.764}, "HSE06 with spin–orbit coupling": {"electrons": 0.316, "holes": 0.721}}, "alignment_as_calculated": "of type I, with both carriers in the first layer, though its smaller barrier is near enough to zero for the method's error to change the type", "first_layer": {"material": "InP", "cell": "four atoms", "unstrained_a_by_Vegards_law_A": 5.885, "mean_strain_in_plane_percent": 0.0, "strain_along_growth_axis_percent": -0.0, "mean_tensile_stress_in_plane_GPa": -0.0, "mean_bond_lengths_A": {"In–P": 2.548}, "band_gap_eV": {"HSE06": 1.411, "HSE06 with spin–orbit coupling": 1.384}, "HSE06_valleys_above_conduction_edge_eV": {"Γ": [0.0], "L": [0.81, 0.81, 0.81, 0.81], "X": [0.97, 0.97, 0.97], "Δ": [1.04, 1.04, 1.04]}, "r2SCAN_splitting_of_top_two_valence_bands_eV": 0.0, "structure_before_relaxing": {"cell_A": [[4.161, 0.0, 0.0], [0.0, 5.885, 0.0], [0.0, 0.0, 4.161]], "symbols": ["In", "P", "In", "P"], "positions_A": [[0.0, 0.0, 1.04], [0.0, 1.471, 3.121], [2.081, 2.942, 3.121], [2.081, 4.414, 1.04]]}, "structure_after_relaxing": {"cell_A": [[4.161, 0.0, 0.0], [0.0, 5.885, 0.0], [0.0, 0.0, 4.161]], "symbols": ["In", "P", "In", "P"], "positions_A": [[0.0, 0.0, 1.04], [0.0, 1.471, 3.121], [2.081, 2.942, 3.121], [2.081, 4.414, 1.04]]}}, "second_layer": {"material": "Zn0.625Mg0.375Se", "cell": "one special quasirandom structure of 32 atoms", "unstrained_a_by_Vegards_law_A": 5.755, "mean_strain_in_plane_percent": 2.26, "strain_along_growth_axis_percent": -1.74, "mean_tensile_stress_in_plane_GPa": 2.4, "mean_bond_lengths_A": {"Mg–Se": 2.573, "Zn–Se": 2.483}, "band_gap_eV": {"HSE06": 2.492, "HSE06 with spin–orbit coupling": 2.422}, "HSE06_valleys_above_conduction_edge_eV": {"Γ": [0.0], "L": [1.28, 1.28, 1.52, 1.52], "X": [1.35, 1.35, 1.28], "Δ": [1.49, 1.49, 1.45]}, "splitting_of_top_two_valence_bands_from_its_parents_under_this_strain_eV": 0.179, "small_cells_own_highest_level_above_the_valence_edge_eV": -0.004, "structure_before_relaxing": {"cell_A": [[8.323, 0.0, 0.0], [0.0, 11.77, 0.0], [0.0, 0.0, 8.03]], "symbols": ["Zn", "Se", "Zn", "Se", "Zn", "Se", "Zn", "Se", "Zn", "Se", "Zn", "Se", "Mg", "Se", "Mg", "Se", "Zn", "Se", "Zn", "Se", "Mg", "Se", "Zn", "Se", "Mg", "Se", "Zn", "Se", "Mg", "Se", "Mg", "Se"], "positions_A": [[0.0, 0.0, 1.004], [0.0, 1.471, 3.011], [2.081, 2.942, 3.011], [2.081, 4.414, 1.004], [0.0, 0.0, 5.019], [0.0, 1.471, 7.027], [2.081, 2.942, 7.027], [2.081, 4.414, 5.019], [0.0, 5.885, 1.004], [0.0, 7.356, 3.011], [2.081, 8.828, 3.011], [2.081, 10.299, 1.004], [0.0, 5.885, 5.019], [0.0, 7.356, 7.027], [2.081, 8.828, 7.027], [2.081, 10.299, 5.019], [4.161, 0.0, 1.004], [4.161, 1.471, 3.011], [6.242, 2.942, 3.011], [6.242, 4.414, 1.004], [4.161, 0.0, 5.019], [4.161, 1.471, 7.027], [6.242, 2.942, 7.027], [6.242, 4.414, 5.019], [4.161, 5.885, 1.004], [4.161, 7.356, 3.011], [6.242, 8.828, 3.011], [6.242, 10.299, 1.004], [4.161, 5.885, 5.019], [4.161, 7.356, 7.027], [6.242, 8.828, 7.027], [6.242, 10.299, 5.019]]}, "structure_after_relaxing": {"cell_A": [[8.323, 0.0, 0.0], [0.0, 11.77, 0.0], [0.0, 0.0, 7.997]], "symbols": ["Zn", "Se", "Zn", "Se", "Zn", "Se", "Zn", "Se", "Zn", "Se", "Zn", "Se", "Mg", "Se", "Mg", "Se", "Zn", "Se", "Zn", "Se", "Mg", "Se", "Zn", "Se", "Mg", "Se", "Zn", "Se", "Mg", "Se", "Mg", "Se"], "positions_A": [[-0.0, 0.014, 1.02], [-0.0, 1.479, 2.999], [2.051, 2.881, 2.974], [2.012, 4.376, 1.013], [-0.0, 0.007, 4.982], [-0.0, 1.456, 7.002], [2.053, 2.881, 7.032], [2.08, 4.289, 4.994], [0.0, 5.837, 1.024], [-0.0, 7.422, 2.94], [2.053, 8.872, 2.975], [2.085, 10.416, 1.045], [-0.0, 5.803, 4.969], [0.001, 7.298, 7.046], [2.069, 8.825, 7.024], [2.015, 10.343, 4.955], [4.161, 0.045, 1.016], [4.161, 1.567, 2.936], [6.272, 2.881, 2.974], [6.311, 4.377, 1.013], [4.161, 0.022, 4.97], [4.161, 1.536, 7.054], [6.27, 2.881, 7.032], [6.243, 4.289, 4.994], [4.161, 5.85, 1.027], [4.161, 7.502, 3.0], [6.269, 8.872, 2.975], [6.237, 10.416, 1.045], [4.161, 5.813, 4.957], [4.162, 7.361, 6.983], [6.255, 8.825, 7.024], [6.307, 10.343, 4.955]]}}, "superlattice_before_relaxing": {"cell_A": [[8.323, 0.0, 0.0], [0.0, 11.77, 0.0], [0.0, 0.0, 32.639]], "symbols": ["In", "P", "In", "P", "In", "P", "In", "P", "In", "P", "In", "P", "In", "P", "In", "P", "In", "P", "In", "P", "In", "P", "In", "P", "In", "P", "In", "P", "In", "P", "In", "P", "In", "P", "In", "P", "In", "P", "In", "P", "In", "P", "In", "P", "In", "P", "In", "P", "In", "P", "In", "P", "In", "P", "In", "P", "In", "P", "In", "P", "In", "P", "In", "P", "Zn", "Se", "Zn", "Se", "Zn", "Se", "Zn", "Se", "Zn", "Se", "Zn", "Se", "Mg", "Se", "Mg", "Se", "Zn", "Se", "Zn", "Se", "Mg", "Se", "Zn", "Se", "Mg", "Se", "Zn", "Se", "Mg", "Se", "Mg", "Se", "Zn", "Se", "Zn", "Se", "Zn", "Se", "Zn", "Se", "Zn", "Se", "Zn", "Se", "Mg", "Se", "Mg", "Se", "Zn", "Se", "Zn", "Se", "Mg", "Se", "Zn", "Se", "Mg", "Se", "Zn", "Se", "Mg", "Se", "Mg", "Se"], "positions_A": [[0.0, 0.0, 1.04], [0.0, 1.471, 3.121], [2.081, 2.942, 3.121], [2.081, 4.414, 1.04], [0.0, 0.0, 5.202], [0.0, 1.471, 7.282], [2.081, 2.942, 7.282], [2.081, 4.414, 5.202], [0.0, 0.0, 9.363], [0.0, 1.471, 11.444], [2.081, 2.942, 11.444], [2.081, 4.414, 9.363], [0.0, 0.0, 13.524], [0.0, 1.471, 15.605], [2.081, 2.942, 15.605], [2.081, 4.414, 13.524], [0.0, 5.885, 1.04], [0.0, 7.356, 3.121], [2.081, 8.828, 3.121], [2.081, 10.299, 1.04], [0.0, 5.885, 5.202], [0.0, 7.356, 7.282], [2.081, 8.828, 7.282], [2.081, 10.299, 5.202], [0.0, 5.885, 9.363], [0.0, 7.356, 11.444], [2.081, 8.828, 11.444], [2.081, 10.299, 9.363], [0.0, 5.885, 13.524], [0.0, 7.356, 15.605], [2.081, 8.828, 15.605], [2.081, 10.299, 13.524], [4.161, 0.0, 1.04], [4.161, 1.471, 3.121], [6.242, 2.942, 3.121], [6.242, 4.414, 1.04], [4.161, 0.0, 5.202], [4.161, 1.471, 7.282], [6.242, 2.942, 7.282], [6.242, 4.414, 5.202], [4.161, 0.0, 9.363], [4.161, 1.471, 11.444], [6.242, 2.942, 11.444], [6.242, 4.414, 9.363], [4.161, 0.0, 13.524], [4.161, 1.471, 15.605], [6.242, 2.942, 15.605], [6.242, 4.414, 13.524], [4.161, 5.885, 1.04], [4.161, 7.356, 3.121], [6.242, 8.828, 3.121], [6.242, 10.299, 1.04], [4.161, 5.885, 5.202], [4.161, 7.356, 7.282], [6.242, 8.828, 7.282], [6.242, 10.299, 5.202], [4.161, 5.885, 9.363], [4.161, 7.356, 11.444], [6.242, 8.828, 11.444], [6.242, 10.299, 9.363], [4.161, 5.885, 13.524], [4.161, 7.356, 15.605], [6.242, 8.828, 15.605], [6.242, 10.299, 13.524], [8.322, 0.014, 17.665], [8.322, 1.479, 19.644], [2.051, 2.881, 19.62], [2.012, 4.376, 17.658], [8.322, 0.007, 21.627], [8.322, 1.456, 23.647], [2.053, 2.881, 23.677], [2.08, 4.289, 21.64], [0.0, 5.837, 17.669], [8.323, 7.422, 19.585], [2.053, 8.872, 19.62], [2.085, 10.416, 17.69], [8.323, 5.803, 21.614], [0.001, 7.298, 23.691], [2.069, 8.825, 23.669], [2.015, 10.343, 21.6], [4.161, 0.045, 17.662], [4.161, 1.567, 19.581], [6.272, 2.881, 19.62], [6.311, 4.377, 17.658], [4.161, 0.022, 21.615], [4.161, 1.536, 23.699], [6.27, 2.881, 23.678], [6.243, 4.289, 21.64], [4.161, 5.85, 17.673], [4.161, 7.502, 19.645], [6.269, 8.872, 19.62], [6.237, 10.416, 17.69], [4.161, 5.813, 21.603], [4.162, 7.361, 23.628], [6.255, 8.825, 23.669], [6.307, 10.343, 21.6], [8.322, 0.014, 25.662], [8.322, 1.479, 27.641], [2.051, 2.881, 27.616], [2.012, 4.376, 25.655], [8.322, 0.007, 29.624], [8.322, 1.456, 31.644], [2.053, 2.881, 31.674], [2.08, 4.289, 29.636], [0.0, 5.837, 25.666], [8.323, 7.422, 27.582], [2.053, 8.872, 27.617], [2.085, 10.416, 25.687], [8.323, 5.803, 29.611], [0.001, 7.298, 31.688], [2.069, 8.825, 31.666], [2.015, 10.343, 29.597], [4.161, 0.045, 25.658], [4.161, 1.567, 27.578], [6.272, 2.881, 27.617], [6.311, 4.377, 25.655], [4.161, 0.022, 29.612], [4.161, 1.536, 31.696], [6.27, 2.881, 31.674], [6.243, 4.289, 29.636], [4.161, 5.85, 25.669], [4.161, 7.502, 27.642], [6.269, 8.872, 27.617], [6.237, 10.416, 25.687], [4.161, 5.813, 29.6], [4.162, 7.361, 31.625], [6.255, 8.825, 31.666], [6.307, 10.343, 29.597]]}, "superlattice_after_relaxing": {"cell_A": [[8.323, 0.0, 0.0], [0.0, 11.77, 0.0], [0.0, 0.0, 32.639]], "symbols": ["In", "P", "In", "P", "In", "P", "In", "P", "In", "P", "In", "P", "In", "P", "In", "P", "In", "P", "In", "P", "In", "P", "In", "P", "In", "P", "In", "P", "In", "P", "In", "P", "In", "P", "In", "P", "In", "P", "In", "P", "In", "P", "In", "P", "In", "P", "In", "P", "In", "P", "In", "P", "In", "P", "In", "P", "In", "P", "In", "P", "In", "P", "In", "P", "Zn", "Se", "Zn", "Se", "Zn", "Se", "Zn", "Se", "Zn", "Se", "Zn", "Se", "Mg", "Se", "Mg", "Se", "Zn", "Se", "Zn", "Se", "Mg", "Se", "Zn", "Se", "Mg", "Se", "Zn", "Se", "Mg", "Se", "Mg", "Se", "Zn", "Se", "Zn", "Se", "Zn", "Se", "Zn", "Se", "Zn", "Se", "Zn", "Se", "Mg", "Se", "Mg", "Se", "Zn", "Se", "Zn", "Se", "Mg", "Se", "Zn", "Se", "Mg", "Se", "Zn", "Se", "Mg", "Se", "Mg", "Se"], "positions_A": [[0.0, -0.037, 1.143], [0.0, 1.5, 3.158], [2.08, 2.962, 3.124], [2.075, 4.335, 0.978], [0.0, 0.001, 5.221], [0.0, 1.48, 7.297], [2.08, 2.954, 7.287], [2.08, 4.434, 5.209], [0.0, 0.016, 9.385], [0.0, 1.488, 11.465], [2.082, 2.958, 11.457], [2.081, 4.423, 9.372], [0.0, 0.021, 13.55], [-0.0, 1.413, 15.681], [2.071, 2.866, 15.553], [2.083, 4.426, 13.546], [0.0, 5.777, 1.152], [0.0, 7.368, 3.131], [2.083, 8.853, 3.101], [2.083, 10.308, 1.021], [0.0, 5.908, 5.225], [0.0, 7.37, 7.308], [2.08, 8.841, 7.297], [2.081, 10.297, 5.209], [0.0, 5.894, 9.386], [0.0, 7.359, 11.472], [2.081, 8.834, 11.451], [2.08, 10.313, 9.377], [0.0, 5.901, 13.57], [0.0, 7.321, 15.682], [2.08, 8.775, 15.539], [2.077, 10.318, 13.525], [4.161, -0.031, 1.163], [4.161, 1.502, 3.175], [6.243, 2.962, 3.124], [6.248, 4.335, 0.978], [4.161, 0.002, 5.234], [4.161, 1.482, 7.306], [6.243, 2.954, 7.287], [6.243, 4.434, 5.209], [4.161, 0.014, 9.389], [4.161, 1.483, 11.469], [6.241, 2.958, 11.457], [6.242, 4.423, 9.373], [4.161, 0.018, 13.557], [4.161, 1.43, 15.674], [6.251, 2.867, 15.553], [6.24, 4.426, 13.546], [4.161, 5.77, 1.141], [4.161, 7.36, 3.124], [6.24, 8.853, 3.101], [6.24, 10.308, 1.021], [4.161, 5.906, 5.22], [4.161, 7.372, 7.299], [6.243, 8.841, 7.297], [6.242, 10.297, 5.209], [4.161, 5.894, 9.373], [4.161, 7.36, 11.453], [6.242, 8.834, 11.451], [6.243, 10.313, 9.377], [4.161, 5.914, 13.554], [4.161, 7.347, 15.644], [6.242, 8.775, 15.539], [6.246, 10.318, 13.525], [8.322, 0.048, 17.579], [8.322, 1.46, 19.624], [2.053, 2.863, 19.632], [2.006, 4.442, 17.721], [8.322, 0.004, 21.61], [8.322, 1.448, 23.633], [2.054, 2.87, 23.663], [2.084, 4.289, 21.636], [0.0, 5.954, 17.576], [8.323, 7.427, 19.587], [2.052, 8.859, 19.62], [2.08, 10.391, 17.678], [8.323, 5.794, 21.59], [0.0, 7.287, 23.665], [2.057, 8.818, 23.646], [2.017, 10.342, 21.586], [4.161, 0.056, 17.562], [4.161, 1.539, 19.547], [6.27, 2.864, 19.632], [6.316, 4.443, 17.721], [4.161, 0.009, 21.594], [4.161, 1.521, 23.677], [6.268, 2.87, 23.663], [6.239, 4.289, 21.636], [4.161, 5.896, 17.666], [4.161, 7.505, 19.662], [6.271, 8.858, 19.62], [6.242, 10.391, 17.678], [4.161, 5.816, 21.61], [4.161, 7.361, 23.633], [6.265, 8.817, 23.646], [6.305, 10.342, 21.586], [8.322, 0.003, 25.645], [8.323, 1.472, 27.621], [2.054, 2.873, 27.603], [2.015, 4.367, 25.639], [8.322, 0.003, 29.601], [8.323, 1.516, 31.585], [2.064, 2.967, 31.713], [2.082, 4.296, 29.608], [0.0, 5.827, 25.642], [8.323, 7.42, 27.553], [2.056, 8.866, 27.594], [2.085, 10.404, 25.662], [8.323, 5.788, 29.554], [0.0, 7.313, 31.612], [2.065, 8.835, 31.65], [2.018, 10.336, 29.575], [4.161, 0.037, 25.643], [4.161, 1.55, 27.569], [6.268, 2.873, 27.603], [6.308, 4.367, 25.639], [4.161, 0.005, 29.601], [4.161, 1.567, 31.653], [6.259, 2.967, 31.713], [6.241, 4.296, 29.608], [4.161, 5.833, 25.663], [4.161, 7.49, 27.636], [6.267, 8.866, 27.594], [6.237, 10.404, 25.662], [4.161, 5.801, 29.585], [4.161, 7.342, 31.625], [6.258, 8.835, 31.65], [6.305, 10.336, 29.575]]}, "run_times": ["r²SCAN+rVV10 relaxation of a strained layer in VASP, 2 runs (4 to 32 atoms): 53 to 3,908 s each on 16 vCPUs (Intel Xeon).", "r²SCAN and HSE06 levels of a strained layer in VASP, 2 runs (4 to 32 atoms): 90 to 1,295 s each on 16 vCPUs (Intel Xeon).", "r²SCAN levels of a strained layer, without and with spin–orbit coupling, in VASP, 2 runs (4 to 32 atoms): 52 to 679 s each on 16 vCPUs (Intel Xeon).", "r²SCAN relaxation of the superlattice in VASP (128 atoms): 2,870 s on 60 vCPUs (AMD EPYC)."]}